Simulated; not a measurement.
{"formula": "LaFeNi4", "space_group": "P-6m2", "property": "optical response and colour of a metal", "method": {"name": "r²SCAN", "program": "dft", "known_error": "In our tests on 21 metals, its reflectance near 633 nm missed the measured one by 4 percentage points in the median, but by 19 to 28 in copper, TiN and AuAl₂, and in an earlier test by 38 in VN."}, "notes": ["The spectrum is that of independent particles, without local fields or spin–orbit coupling. The free electrons' damping isn't calculated, but taken as 0.1 eV. The transitions between bands are smeared by 0.1 eV, and their lifetimes, which would smooth peaks and dips, are left out.", "A reflectance is a flat surface's at normal incidence, and the colour is that of its mirror reflection in daylight. They and ε are means over polarisations. The film is free-standing and has that mean ε, and the sunlight is AM1.5G. The sphere is far smaller than the wavelength, and a value for a range is a mean over photon energy.", "These are the figures of the magnetic order that is given, and can change much with that order. The plasma energy and colour can be far off if the moments are false. r²SCAN misplaces the f levels of La, so the transitions from or to them are unreliable.", "The lowest plasmon is taken as the first energy at which ε₁ rises through zero with an ε₂ under 2, or under 5 if that zero is sharp. The strongest peak of energy loss can lie far higher. Over 8 eV ε₁ often grazes zero, so the plasmon can be many eV wide, and another zero could have counted. Its energy hasn't been tested against measurement.", "The remaining notes are on the crystal's structure and ground state.", "r²SCAN puts the magnetic metals Cr, Fe and Co too low in energy beside many of their compounds, so one that has been made can seem unstable, most of all where that element is among its competing phases.", "r²SCAN can give a metal moments that are too large, or that the real one lacks, and can choose the wrong order."], "structure": {"cell": {"a": 5.046, "c": 3.911}, "sites": [["La", "1a", 0, 0, 0], ["Fe", "1c", "1/3", "2/3", 0], ["Ni", "1e", "2/3", "1/3", 0], ["Ni", "3k", 0.5015, 0.4985, 0.5]], "relaxed_in": "r²SCAN", "starting_structure": "a calculated one from the Materials Project"}, "values": {"unscreened_plasma_energy_of_free_electrons_eV": 3.73, "least_unscreened_plasma_energy_over_polarisations_eV": 3.47, "polarisation_of_plasmon_and_onset": "along c", "lowest_plasmon_eV": 12.04, "interband_onset_eV": null, "reflectance_percent": {"450 nm": 59, "550 nm": 61, "633 nm": 64, "650 nm": 64}, "permittivity_at_633_nm": {"ε1": -7.4, "ε2": 26}, "interband_ε2": {"0.5 eV": 46, "0.75 eV": 46, "1 eV": 53, "1.25 eV": 46, "1.5 eV": 33, "2 eV": 25, "3 eV": 12, "5 eV": 6.8}, "plasmonic_quality_−ε1/ε2_at_633_nm": 0.28, "colour_CIELAB": {"L*": 83, "a*": 1, "b*": 3, "C*": 3}, "sunlight_absorbed_by_an_opaque_piece_percent": 37, "daylight_through_a_10_nm_film_percent": 20, "width_of_hyperbolic_range_eV": 0.0, "absorption_of_a_small_sphere_in_water_um2_per_um3": {"400 to 700 nm": 15, "700 to 1350 nm": 3.6}, "mean_interband_ε2_from_800_to_2500_nm": 45}, "ground_state": {"method": "r²SCAN", "program": "dft", "energy_above_hull_meV_per_atom": 46, "magnetic_order": "ferromagnetic"}, "notes_on_the_results": {"notes": ["The free electrons' plasma energy is 3.73 eV (3.5 across c and 4.2 along c). The plasmon is given for light polarised along c, where the crystal conducts best. That polarisation's ε₁ first rises through zero at 0.62 eV, but with an ε₂ of 49 that is too damped to count as a plasmon. The lowest zero that is sharp, or has little loss, is the plasmon at 12.04 eV.", "Up to 8 eV, the mean ε₂ of the transitions between bands has a local peak of 55 at 1.0 eV. For light polarised along c, the ε₂ of the transitions between bands is already over 1 at 0.3 eV, the lowest energy that is looked at, so no onset is given. A clear window, in which it stays under 1 just above the plasmon, is looked for only where the plasmon lies under 5 eV.", "The absorption of a small sphere of it in water has no strong, clear peak between 0.5 and 5 eV, but rises to 77 μm² per μm³ by 5 eV. The sphere's plasmon needs ε₁ near −3.5 and a small ε₂.", "From 0.97 eV to 1.35 eV, ε₁ is negative for one polarisation and positive for another, and that is the widest of several such stretches. But to count as hyperbolic it has to be larger in size than ε₂ in both, and no such range is 0.05 eV wide. Within that stretch it comes nearest at 1.11 eV, where ε is 7.5 + 44i across c and −12 + 66i along c."]}, "run_times": {"this_property": ["r²SCAN single point with independent-particle optics (6 atoms, 1,300 k-points, 118 bands, k·p interpolation between the k-points, spin-polarised): 4.0 min on 4 vCPUs (AMD EPYC)."]}}